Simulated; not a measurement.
{"formula": "SrAu2Si2", "space_group": "I4/mmm", "property": "orbital make-up of the electronic states", "method": {"name": "r²SCAN, with Löwdin's projections of the states", "program": "our DFT code", "known_error": "In our tests on 61 crystals, our DFT code and VASP agreed within 0.05 eV on a centre and 1 point on a share nine times in ten, but another choice of orbitals often changes a share by 10 to 60% of itself, and typically moves a centre by 0.1 eV, or by 0.3 for an early metal's d and 0.7 for a metal's p."}, "notes": ["Our DFT code projects the states on free atoms' orbitals, made orthogonal by Löwdin's method, and our own script averages over energy, so counts and shares are approximate.", "A shell's centre is the mean energy of the middle 80% of its filled states, over all its element's atoms, and its marks are the means around their 10% and 90% points. Its count includes its share of the bonds, so a formally empty shell has one too.", "Energies are from the Fermi level, and states are counted down to −12 eV, or −17 for Si 3p. A shell may have gaps between its marks, so its centre is a mean and needn't be a level. Weight in a distant band can pull a mark far out, and the centre too.", "Densities of states are of both spins, and are converged to about 5%, except beside narrow peaks and in dips. Those at the Fermi level are averaged over about 0.1 eV, so beside a steep edge they take in its tail.", "The rest of the states lies in shells that aren't named, such as most elements' outer s, or in no orbital, as between the atoms. Most metals' empty p shells aren't projected on, so their neighbours' counts and shares take in part of that weight.", "The empty d shell of Sr is projected on for the shares, and not for the counts.", "The d shell of Sr is wide enough to take in part of the neighbours' states, so its weight at the Fermi level can be too high.", "These states are calculated without spin–orbit coupling, which would split Au 5d."], "caution": "The crystal's structure or ground state is in some doubt; see the notes after the results.", "values": {"filled_shells": {"Au 5d": {"electrons_per_atom": 9.6, "centre_eV": -5.3, "lower_mark_eV": -6.7, "upper_mark_eV": -3.5}, "Si 3p": {"electrons_per_atom": 3.3, "centre_eV": -3.53, "lower_mark_eV": -7.2, "upper_mark_eV": -0.7}}, "states_at_the_fermi_level_per_eV_per_atom": 0.3, "mean_states_per_eV_per_atom_in_ranges_from_the_fermi_level": {"−1.5 to 0 eV": 0.41, "−0.3 to 0 eV": 0.3, "0 to 0.3 eV": 0.3, "0 to 1.5 eV": 0.25}, "shares_at_the_fermi_level_percent": {"Si 3p": 46, "Sr 4d": 20, "Au 5d": 14, "the rest": 20}, "states_at_the_fermi_level_per_eV_per_atom_of_its_element": {"Sr 4d": 0.29, "Au 5d": 0.1, "Si 3p": 0.34}}, "structure": {"cell": {"a": 4.435, "c": 10.091}, "sites": [["Sr", "2a", 0, 0, 0], ["Au", "4d", 0, 0.5, 0.25], ["Si", "4e", 0, 0, 0.3823]], "relaxed_in": "r²SCAN", "starting_structure": "a calculated one from the Materials Project"}, "ground_state": {"method": "r²SCAN", "program": "our DFT code", "energy_above_hull_meV_per_atom": 7, "magnetic_order": "none"}, "notes_on_the_results": {"notes": ["Within 1.5 eV of the Fermi level the density of states, per eV and atom and averaged over about 0.1 eV, is highest (0.52) at −1.00 eV. It stays above half of that from −2.63 to +0.68 eV. Within 1.5 eV of the Fermi level it is lowest (0.18) at +1.35 eV.", "The remaining notes are on the crystal's structure and ground state.", "Learned potentials relaxed some other structures of this formula and put them higher, and DFT didn't calculate them, so one may still be lower."]}, "run_times": {"this_property": ["Our DFT code, r²SCAN single point with density of states, 2 runs (5 atoms, 9×9×9 k-mesh, 16×16×16 k-mesh for the density of states): 19 to 29 s each on 4 vCPUs.", "Of these, the runs added for the analysis of the shells used 1.9 vCPU-minutes.", "Of these, the runs added for the analysis of the Fermi level used 76 vCPU-seconds."]}}